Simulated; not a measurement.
{"formula": "ZnInMoO4", "space_group": "Imma", "property": "orbital make-up of the electronic states", "method": {"name": "r²SCAN+U (U = 2.7 eV on Mo), with Löwdin's projections of the states", "program": "our DFT code", "known_error": "In our tests on eleven compounds of Cr to Ni, VASP's U, which acts on other orbitals than our DFT code's, gave the d states 1 to 9 points more of the valence edge, in one made the lowest empty state another band's, and moved the d states' centre up by up to 0.4 eV and the anion's p down by up to 0.6 in the five where those were compared, while another choice of orbitals often changes a share by 10 to 60% of itself."}, "notes": ["Our DFT code projects the states on free atoms' orbitals, made orthogonal by Löwdin's method, and our own script averages over energy, so counts and shares are approximate.", "A shell's centre is the mean energy of the middle 80% of its filled states, over all its element's atoms, and its marks are the means around their 10% and 90% points. Its count includes its share of the bonds, so a formally empty shell has one too.", "What a shell has below the lowest energy that is counted, as in the 2s bands of N, O and F, is left out, so its count can be short.", "In our tests against measurement (in arXiv:1505.05245 and arXiv:2007.11150), r²SCAN put the d states of Zn and Cd 1.6 to 3.2 eV too high.", "Energies are from the valence-band top, and states are counted down to −12 eV, or −17 for Zn 3d and In 5s. A shell may have gaps between its marks, so its centre is a mean and needn't be a level. Weight in a distant band can pull a mark far out, and the centre too.", "The U lowers the filled states of the shell that it acts on and raises the empty ones, so these figures depend on its size.", "The shares of the highest filled and the lowest empty state are means over any states that are degenerate with them. Those within 0.3 eV can differ, since a flatter band nearby can outweigh that state.", "These states are calculated without spin–orbit coupling, which would split In 5p.", "The remaining notes are on the crystal's structure and ground state.", "The gap in r²SCAN+U may be too narrow, but a U on Mo or W can also open a gap in a crystal that is really a metal.", "r²SCAN+U can choose the wrong magnetic order, or give one to a crystal that really has none."], "caution": "Some of these results are doubtful; see the notes after them.", "structure": {"cell": {"a": 6.348, "b": 6.091, "c": 8.958}, "sites": [["Zn", "4e", 0, 0.25, 0.6232], ["In", "4c", 0.25, 0.25, 0.25], ["Mo", "4a", 0, 0, 0], ["O", "8h", 0, 0.0087, 0.2392], ["O", "8i", 0.2399, 0.25, 0.006]], "relaxed_in": "r²SCAN+U (U = 2.7 eV on Mo)", "starting_structure": "a calculated one from the Alexandria database"}, "values": {"filled_shells": {"Zn 3d": {"electrons_per_atom": 9.9, "centre_eV": -5.34, "lower_mark_eV": -6.2, "upper_mark_eV": -3.2}, "In 5s": {"electrons_per_atom": 0.5, "centre_eV": -5.8, "lower_mark_eV": -7.1, "upper_mark_eV": -2.1}, "In 5p": {"electrons_per_atom": 0.7, "centre_eV": -4.52, "lower_mark_eV": -6.3, "upper_mark_eV": -2.6}, "Mo 4d": {"electrons_per_atom": 4.1, "centre_eV": -2.49, "lower_mark_eV": -6.1, "upper_mark_eV": -0.2}, "O 2p": {"electrons_per_atom": 5.1, "centre_eV": -3.55, "lower_mark_eV": -6.1, "upper_mark_eV": -1.6}}, "shares_within_0.3_eV_of_the_valence_band_top_percent": {"Mo 4d": 58, "O 2p": 37, "Zn 3d": 1, "In 5s": 1, "In 5p": 1, "the rest": 3}, "shares_within_0.3_eV_of_the_conduction_band_bottom_percent": {"In 5s": 21, "O 2p": 10, "Mo 4d": 2, "In 5p": 1, "the rest": 66}, "shares_of_the_highest_filled_state_percent": {"Mo 4d": 56, "O 2p": 40, "Zn 3d": 2, "In 5p": 1, "the rest": 2}, "shares_of_the_lowest_empty_state_percent": {"In 5s": 22, "O 2p": 6, "Mo 4d": 2, "the rest": 70}}, "ground_state": {"method": "r²SCAN+U", "program": "our DFT code", "energy_above_hull_meV_per_atom": 26, "magnetic_order": "antiferromagnetic"}, "notes_on_the_results": {"notes": ["The rest of the states lies in shells that aren't named, such as most elements' outer s, or in no orbital, as between the atoms. At the conduction-band bottom it is so large that the named shells are a poor description. Most metals' empty p shells aren't projected on, so their neighbours' counts and shares take in part of that weight.", "The remaining notes are on the crystal's structure and ground state.", "A U works against bonds between atoms of Mo or W, and favours moments in their place. In this crystal, atoms of Mo or W have moments, and their polyhedra share edges or faces. Not all such neighbours really bond. But if these do, their moments, their couplings and the gap may be false, and a form with shorter bonds may be more stable. An oxide may also seem much more stable than it is: of 36 with such moments, the U lowered the energy above the hull in 28, and by over 100 meV per atom in 11."]}, "run_times": {"this_property": ["Our DFT code, r²SCAN+U single point with density of states (28 atoms, 5×5×5 k-mesh, 11×11×11 k-mesh for the density of states, spin-polarised): 4.3 min on 16 vCPUs (AMD EPYC)."]}}